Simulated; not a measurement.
{"formula": "SrRuAl11", "space_group": "C2/m", "property": "optical response and colour of a metal", "method": {"name": "r²SCAN", "program": "dft", "known_error": "In our tests on 21 metals, its reflectance near 633 nm missed the measured one by 4 percentage points in the median, but by 19 to 28 in copper, TiN and AuAl₂, and in an earlier test by 38 in VN."}, "notes": ["The spectrum is that of independent particles, without local fields or spin–orbit coupling. The free electrons' damping isn't calculated, but taken as 0.1 eV. The transitions between bands are smeared by 0.1 eV, and their lifetimes, which would smooth peaks and dips, are left out.", "A reflectance is a flat surface's at normal incidence, and the colour is that of its mirror reflection in daylight. They and ε are means over polarisations. The film is free-standing and has that mean ε, and the sunlight is AM1.5G. The sphere is far smaller than the wavelength, and a value for a range is a mean over photon energy.", "The lowest plasmon is taken as the first energy at which ε₁ rises through zero with an ε₂ under 2, or under 5 if that zero is sharp. The strongest peak of energy loss can lie far higher. Over 8 eV ε₁ often grazes zero, so the plasmon can be many eV wide, and another zero could have counted. Its energy hasn't been tested against measurement."], "structure": {"cell": {"a": 5.243, "b": 12.771, "c": 7.153, "beta": 110.73}, "sites": [["Sr", "2a", 0, 0, 0], ["Ru", "2d", 0, 0.5, 0.5], ["Al", "2c", 0, 0, 0.5], ["Al", "4e", 0.25, 0.25, 0], ["Al", "8j", 0.1094, 0.3892, 0.2318], ["Al", "8j", 0.1887, 0.1738, 0.3618]], "relaxed_in": "r²SCAN", "starting_structure": "a calculated one from the Alexandria database"}, "values": {"unscreened_plasma_energy_of_free_electrons_eV": 5.06, "least_unscreened_plasma_energy_over_polarisations_eV": 3.92, "polarisation_of_plasmon_and_onset": "in the direction in which the crystal conducts best", "lowest_plasmon_eV": 15.5, "interband_onset_eV": null, "reflectance_percent": {"450 nm": 68, "550 nm": 68, "633 nm": 69, "650 nm": 70}, "permittivity_at_633_nm": {"ε1": -13, "ε2": 32}, "interband_ε2": {"0.5 eV": 112, "0.75 eV": 79, "1 eV": 63, "1.25 eV": 49, "1.5 eV": 39, "2 eV": 31, "3 eV": 18, "5 eV": 5.4}, "plasmonic_quality_−ε1/ε2_at_633_nm": 0.41, "colour_CIELAB": {"L*": 86, "a*": 1, "b*": 1, "C*": 1}, "sunlight_absorbed_by_an_opaque_piece_percent": 28, "daylight_through_a_10_nm_film_percent": 13, "width_of_hyperbolic_range_eV": 0.0, "absorption_of_a_small_sphere_in_water_um2_per_um3": {"400 to 700 nm": 9.4, "700 to 1350 nm": 2.8}, "mean_interband_ε2_from_800_to_2500_nm": 65}, "ground_state": {"method": "r²SCAN", "program": "dft", "energy_above_hull_meV_per_atom": 44, "magnetic_order": "none"}, "notes_on_the_results": {"notes": ["The free electrons' plasma energy is 5.06 eV (6.0 at 36° from c, 5.1 at 15° from a and 3.9 along b). The plasmon is given for light polarised in the direction in which the crystal conducts best. With the transitions between bands, the lowest plasmon lies at 15.50 eV, where that polarisation's ε₁ rises through zero and ε₂, with the free electrons' part, is 0.20.", "For light polarised in the direction in which the crystal conducts best, the ε₂ of the transitions between bands is already over 1 at 0.3 eV, the lowest energy that is looked at, so no onset is given. A clear window, in which it stays under 1 just above the plasmon, is looked for only where the plasmon lies under 5 eV.", "At 633 nm, depending on the polarisation, the reflectance runs from 66 to 74%, a contrast of 8 points.", "The absorption of a small sphere of it in water has no strong, clear peak between 0.5 and 5 eV, but rises to 63 μm² per μm³ by 5 eV. The sphere's plasmon needs ε₁ near −3.5 and a small ε₂."]}, "run_times": {"this_property": ["r²SCAN single point with independent-particle optics (13 atoms, 324 k-points, 109 bands, k·p interpolation between the k-points): 42 s on 16 vCPUs (AMD EPYC)."]}}